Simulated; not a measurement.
{"formula": "Zn3Al2", "space_group": "Fddd", "property": "plasma frequency and Fermi velocity", "method": {"name": "r²SCAN", "program": "The DFT code and BoltzTraP2 26.3.1", "known_error": "In our tests on 28 metals, its plasma frequencies missed the measured ones by 13% in the median and were mostly too high, most of all in the magnets Fe and FeSn, at 1.7 and 2.6 times the measured."}, "notes": ["BoltzTraP2 interpolated the bands from 612 irreducible k-points. The sums over the Fermi surface are at 300 K, without spin–orbit coupling. The plasma frequency is Drude's, unscreened. All electrons are taken to have one mean free path λ, which isn't calculated. Correlations that make electrons heavier are left out."], "caution": "The crystal's structure or ground state is in some doubt; see the notes after the results.", "values": {"plasma_frequency_eV": 8.81, "rms_fermi_velocity_1e5_m_per_s": 13.4, "resistivity_times_mean_free_path_1e-16_ohm_m2": 9.29, "lowest_plasma_frequency_eV": 6.35, "highest_plasma_frequency_eV": 9.97, "resistivity_times_mean_free_path_along_best_axis_1e-16_ohm_m2": 7.45, "resistivity_times_mean_free_path_along_worst_axis_1e-16_ohm_m2": 15.1}, "structure": {"origin_choice": 2, "cell": {"a": 4.508, "b": 9.454, "c": 14.525}, "sites": [["Zn", "8a", 0.125, 0.125, 0.125], ["Zn", "16g", 0.125, 0.125, 0.5277], ["Al", "16g", 0.125, 0.125, 0.3206]], "relaxed_in": "r²SCAN", "starting_structure": "a calculated one from the Alexandria database"}, "ground_state": {"method": "r²SCAN", "program": "dft", "energy_above_hull_meV_per_atom": 65, "magnetic_order": "none"}, "notes_on_the_results": {"notes": ["The plasma frequency is 9.97 eV along c, 9.65 along b and 6.35 along a, with a root mean square of 8.81. On their own k-mesh, these sums have 0.26 states per eV and atom at the Fermi level.", "The resistivity times λ is 7.45 × 10⁻¹⁶ Ω m² along c, 8.15 along b and 15.1 along a, with a harmonic mean of 9.29.", "The remaining notes are on the crystal's structure and ground state.", "Another structure of this formula, one from Alexandria in space group R-3m, lies 38 meV per atom below the crystal."]}, "run_times": {"this_property": ["r²SCAN single point with band energies, 5 runs (10 atoms, 324 k-points): from 11 s (bands at 259 k-points) to 42 s (bands at 612 k-points) on 16 vCPUs (Intel Xeon), summing to 95 s.", "BoltzTraP2, band interpolation and Boltzmann transport, 3 runs (10 atoms, 9 bands): from 16 s (612 irreducible k-points) to 20 s (99 irreducible k-points) on 4 vCPUs (Intel Xeon), summing to 53 s.", "Together these used 29 vCPU-minutes."]}}